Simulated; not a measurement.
{"reaction": "Zr(NMe2)(OMe)3 → Zr(NMe2)(OMe)2 + OMe", "what": "Loss of OMe from (dimethylamido)trimethoxozirconium as a radical, in the gas", "ligands": {"NMe2": "dimethylamido", "OMe": "methoxo"}, "about": "Each species is calculated as one uncharged molecule in vacuum, in its lowest form found, whatever its form in a real solid, liquid or vapour. Molecules are chosen to fill series, and some have never been made.", "series": ["Loss of OMe from M(NMe2)(OMe)3 as a radical, in the gas", "Loss of X from Zr(NMe2)X3 as a radical, in the gas", "Loss of OMe from Zr(OMe)3Z as a radical, in the gas", "Loss of OMe from Zr(OMe)ₙ(NMe2)₄₋ₙ as a radical, in the gas"], "method": {"program": "The DFT code, in Gaussian basis sets, with all electrons and scalar relativity (X2C).", "structures": "Shapes, conformers and spins were searched with the learned potential OrbMol-v2. The lowest few of each spin were then relaxed in PBE0-D3(BJ), which also gave the harmonic vibrations. That used x2c-TZVPPall on C and H, and the energies' basis on other atoms.", "energies": "Single points on those structures, each with a search for lower electronic states, in x2c-TZVPPall (quadruple zeta from K on) with added diffuse functions, and with no counterpoise correction. Open shells are unrestricted, and so is a singlet where that lowers it. Each species has the spin that is lowest in ωB97M-V, which is the main method. ωB97M(2) is a double hybrid. Its second-order term can fail badly for a partly filled d shell, above all in the first row.", "CCSD(T)": "On restricted Hartree–Fock orbitals, in x2c-TZVPPall, plus MP2's change on going to x2c-QZVPPall with added diffuse functions. Hf to Hg instead have cc-pwCVTZ-PP and cc-pwCVQZ-PP, with core potentials. The valence is correlated, with any shells just under it, and the rest is frozen. It isn't extrapolated to a complete basis.", "thermal_terms": "An ideal gas at 1 bar, of rigid rotors with PBE0-D3(BJ)'s unscaled harmonic vibrations. The entropy of modes under about 100 cm⁻¹ is damped by Grimme's formula. Only one conformer counts, so entropies and free energies of floppy molecules are rough. All the methods share these terms, and the spin–orbit shift.", "charges_and_bond_orders": "Intrinsic charges and spin populations come from the DFT code's own form of intrinsic atomic orbitals, and bond orders are Wiberg–Mayer indices in similar orbitals.", "spin_orbit_coupling": "Its shift is that of self-consistent two-component PBE0, in a triple-zeta basis with spin–orbit core potentials on heavy atoms. A light degenerate radical has its first-order lowering instead, and a free F, Cl or Br atom has its hydride's shift plus that lowering (an atom's from the DFT code's built-in PBE atom)."}, "check_against_measurements": "This reaction counts as unchecked, as the check had too few cases like it. On 30 measured transition metals' bond enthalpies (nearly all to F, Cl or methyl, and none of them to Zr or Hf), ωB97M-V is off by a mean of 18 kJ/mol (4.8%), and passes the marks that were set beforehand.", "check_of_the_search": "Of 139 random reactions that were searched again, with 2.5 times the effort and other random starts, 0 of 263 species and 2 of 32 saddles came out over 4 kJ/mol lower. The largest fall in a barrier was 41 kJ/mol (13%). The reaction enthalpies moved by a mean of 0.1 kJ/mol (0.04%). That leaves out 1 whose repeat hadn't ended.", "products_less_reactants": {"enthalpy_at_298_K_kJ_per_mol": {"ωB97M-V": 464.0, "PBE0-D3(BJ)": 445.2, "r²SCAN-D4": 440.4, "ωB97M(2)": 466.6, "CCSD(T)": 470.1}, "agreement": "The 5 values agree on its sign. They span 30 kJ/mol, or 6% of ωB97M-V's.", "its_parts_kJ_per_mol": {"ωB97M-V electronic energy": 477.3, "spin–orbit shift": -0.8, "PBE0-D3(BJ) zero-point energy": -12.8, "heating to 298 K": 0.4}, "PBE0-D3(BJ)_entropy_at_298_K_J_per_mol_K": 159, "ωB97M-V_Gibbs_energy_at_1_bar_kJ_per_mol": {"298 K": 417, "500 K": 381, "700 K": 346}, "D3(BJ)_dispersion's_part_of_PBE0's_value_kJ_per_mol": 8.8}, "the_broken_bond_in_PBE0-D3(BJ)": {"ligand": "OMe", "distances_Å": {"Zr–O": 1.933}, "bond_order": 0.93, "relaxed_force_constant_N_per_m": 353, "ligand's_intrinsic_charge_e": -0.41, "ligand's_Bader_charge_e": -0.67, "electronic_energy_to_part_the_unrelaxed_fragments_kJ_per_mol": 492, "their_relaxation_afterwards_kJ_per_mol": {"the rest": -30, "the ligand": -4}}, "ceilings_on_the_rate": {"method": "A rough ceiling, as no path was searched: the equilibrium constant, times the rate at which the two products would rejoin if every collision of hard spheres 5 Å across did so, and at most kT/h. A barrier to rejoining, a change of spin or the need to line up makes the real rate lower, perhaps by powers of ten. It's the forward rate alone, in the high-pressure limit, so a small molecule at a reactor's pressure can be far slower, and a surface far faster. The rates aren't checked against measurements, and an error of 10 kJ/mol changes one 8-fold at 300 °C. The methods share their entropies, whose error can be tenfold too, and isn't in the spread.", "200 °C": {"log10_of_the_rate_per_s": {"ωB97M-V": -32.7, "PBE0-D3(BJ)": -30.7, "r²SCAN-D4": -30.1, "ωB97M(2)": -33.0, "CCSD(T)": -33.4}, "spread_across_methods_in_powers_of_ten": 3.3, "in_ωB97M-V": {"set_by": "the products' parting", "ΔH_kJ_per_mol": 463, "log10_of_the_prefactor_of_exp(−ΔH/RT)_per_s": 18.3}}, "300 °C": {"log10_of_the_rate_per_s": {"ωB97M-V": -23.7, "PBE0-D3(BJ)": -22.0, "r²SCAN-D4": -21.6, "ωB97M(2)": -24.0, "CCSD(T)": -24.3}, "spread_across_methods_in_powers_of_ten": 2.7, "in_ωB97M-V": {"set_by": "the products' parting", "ΔH_kJ_per_mol": 462, "log10_of_the_prefactor_of_exp(−ΔH/RT)_per_s": 18.3}}, "400 °C": {"log10_of_the_rate_per_s": {"ωB97M-V": -17.4, "PBE0-D3(BJ)": -15.9, "r²SCAN-D4": -15.6, "ωB97M(2)": -17.6, "CCSD(T)": -17.9}, "spread_across_methods_in_powers_of_ten": 2.3, "in_ωB97M-V": {"set_by": "the products' parting", "ΔH_kJ_per_mol": 461, "log10_of_the_prefactor_of_exp(−ΔH/RT)_per_s": 18.3}}}, "species": [{"species": "Zr(NMe2)(OMe)3", "name": "(dimethylamido)trimethoxozirconium", "formula": "C5H15NO3Zr", "spin": "singlet", "starts_relaxed": {"by the learned potential": 32, "by DFT, until clearly higher": 2}, "in_PBE0-D3(BJ)": {"bonds_to_the_centre": [{"ligand": "NMe2", "count": 1, "distances_Å": {"Zr–N": 2.045}, "bond_order": 0.93, "relaxed_force_constant_N_per_m": 289, "ligand's_intrinsic_charge_e": -0.36}, {"ligand": "OMe", "count": 3, "distances_Å": {"Zr–O": 1.929}, "bond_order": 0.96, "relaxed_force_constant_N_per_m": 358, "ligand's_intrinsic_charge_e": -0.4}], "angles_degrees": {"N–Zr–O": [107, 110], "O–Zr–O": [109, 115]}, "centre's_charge_e": {"intrinsic": 1.56, "Bader": 2.58}, "dipole_moment_D": 0.43, "highest_filled_level_eV": -5.91, "orbital_gap_eV": 5.62, "zero_point_energy_kJ_per_mol": 538.0, "entropy_at_298_K_J_per_mol_K": 569, "strongest_harmonic_infrared_bands_[cm⁻¹,km/mol]": [[1208, 1068], [1216, 297], [2966, 264], [3000, 483], [3065, 235]], "atoms_Å": "Zr 0.000 0.000 0.000; C 1.489 -2.436 -1.184; N 0.979 -1.795 0.001; C 1.281 -2.537 1.199; H 1.071 -3.446 -1.310; H 1.231 -1.862 -2.078; H 2.584 -2.538 -1.157; H 0.869 -2.039 2.080; H 2.365 -2.644 1.354; H 0.855 -3.550 1.166; C -2.072 0.202 2.566; O -1.193 -0.014 1.517; H -1.797 1.099 3.131; H -2.064 -0.649 3.255; H -3.096 0.331 2.199; C -1.528 0.492 -2.887; O -0.865 0.156 -1.717; H -2.606 0.334 -2.785; H -1.360 1.543 -3.146; H -1.172 -0.123 -3.720; C 2.377 2.261 0.361; O 1.272 1.441 0.207; H 3.300 1.675 0.424; H 2.471 2.951 -0.485; H 2.292 2.859 1.276"}}, {"species": "Zr(NMe2)(OMe)2", "name": "(dimethylamido)dimethoxozirconium", "formula": "C4H12NO2Zr", "spin": "doublet", "⟨S²⟩_in_ωB97M-V": 0.752, "starts_relaxed": {"by the learned potential": 32, "by DFT, until clearly higher": 1}, "in_PBE0-D3(BJ)": {"bonds_to_the_centre": [{"ligand": "NMe2", "count": 1, "distances_Å": {"Zr–N": 2.032}, "bond_order": 1.02, "relaxed_force_constant_N_per_m": 291, "ligand's_intrinsic_charge_e": -0.32}, {"ligand": "OMe", "count": 2, "distances_Å": {"Zr–O": 1.927}, "bond_order": 0.99, "relaxed_force_constant_N_per_m": 362, "ligand's_intrinsic_charge_e": -0.39}], "angles_degrees": {"N–Zr–O": [115], "O–Zr–O": [129]}, "centre's_charge_e": {"intrinsic": 1.1, "Bader": 1.96}, "centre's_intrinsic_spin_population": 1.06, "dipole_moment_D": 0.34, "highest_filled_level_eV": -4.18, "orbital_gap_eV": 3.11, "zero_point_energy_kJ_per_mol": 429.7, "entropy_at_298_K_J_per_mol_K": 495, "strongest_harmonic_infrared_bands_[cm⁻¹,km/mol]": [[1200, 403], [1212, 323], [1231, 261], [2976, 238], [3006, 243]], "atoms_Å": "Zr 0.000 0.000 0.000; C -2.328 2.010 -0.168; N -1.167 1.451 -0.816; C -0.929 2.044 -2.109; H -2.491 1.546 0.808; H -2.220 3.092 -0.010; H -3.237 1.854 -0.766; H -0.762 3.127 -2.032; H -1.780 1.890 -2.787; H -0.046 1.605 -2.582; C -0.769 -1.189 2.987; O -0.545 -0.616 1.743; H -1.557 -0.649 3.523; H 0.138 -1.163 3.600; H -1.082 -2.233 2.884; C 2.612 -1.107 -1.697; O 1.494 -0.566 -1.078; H 3.522 -0.866 -1.138; H 2.720 -0.710 -2.712; H 2.532 -2.197 -1.765"}}, {"species": "OMe", "name": "methoxyl radical", "formula": "CH3O", "smiles": "C[O]", "spin": "doublet", "⟨S²⟩_in_ωB97M-V": 0.754}], "run_times": ["search over shapes, conformers and spins, with the learned potential OrbMol-v2, 3 runs (5 to 25 atoms): 16 to 194 s each on 4 vCPUs (AMD EPYC).", "PBE0-D3(BJ) relaxations and vibrations, in the DFT code (25 atoms): 346 s on 16 vCPUs (AMD EPYC).", "single points in four functionals, with PBE0's charges and bond orders, in the DFT code (25 atoms): 139 s on 16 vCPUs (AMD EPYC).", "PBE0-D3(BJ) relaxations and vibrations, in the DFT code (20 atoms): 569 s on 8 vCPUs (AMD EPYC).", "single points in four functionals, with PBE0's charges and bond orders, in the DFT code (20 atoms): 331 s on 8 vCPUs (AMD EPYC).", "PBE0-D3(BJ) relaxations and vibrations, in the DFT code (5 atoms): 26 s on 4 vCPUs (AMD EPYC).", "single points in four functionals, with PBE0's charges and bond orders, in the DFT code (5 atoms): 17 s on 4 vCPUs (AMD EPYC).", "PBE0 single points without and with spin–orbit coupling, in the DFT code, 2 runs (20 to 25 atoms): 22 to 142 s each on 8 vCPUs (AMD EPYC).", "CCSD(T) in a triple-zeta basis, and MP2 in a quadruple-zeta one, in the DFT code, 2 runs (20 to 25 atoms): 37 to 64 s each on one H200.", "PBE0 single points without and with spin–orbit coupling, in the DFT code (5 atoms): 7 s on 4 vCPUs (AMD EPYC).", "CCSD(T) in a triple-zeta basis, and MP2 in a quadruple-zeta one, in the DFT code (5 atoms): 16 s on 4 vCPUs (AMD EPYC).", "PBE0-D3(BJ) single points of the two unrelaxed fragments, in the DFT code (20 atoms): 21 s on 8 vCPUs (AMD EPYC)."]}